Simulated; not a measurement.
{"formula": "Rh3P2", "space_group": "P-4m2", "property": "Bader charges", "method": {"name": "r²SCAN, with Bader's analysis of the density", "program": "our DFT code", "known_error": "In our tests on over 100 crystals, our DFT code's and VASP's mean charges of an element differed by 0.01 e in the median, and by about 0.3 e at most, in perchlorates, where our DFT code's match a calculation with all the electrons."}, "notes": ["A Bader charge is not an oxidation state: in a salt it's usually smaller, and in an alloy it also counts how the atoms share the space.", "Our own script averages the atoms' charges, and gives any maximum of the density on a bond between two like atoms of a non-metal or metalloid to those atoms.", "Electrons between the atoms, as in an electride, count as an atom's unless the density has a maximum there."], "structure": {"cell": {"a": 3.344, "c": 6.207}, "sites": [["Rh", "1a", 0, 0, 0], ["Rh", "2g", 0, 0.5, 0.3683], ["P", "2g", 0, 0.5, 0.7442]], "relaxed_in": "r²SCAN", "starting_structure": "a calculated one from the Materials Project"}, "values": {"mean_charges_e": {"Rh": 0.0, "P": -0.01}, "mean_basin_volumes_Å3": {"Rh": 14.6, "P": 12.9}}, "ground_state": {"method": "r²SCAN", "program": "our DFT code", "energy_above_hull_meV_per_atom": 67, "magnetic_order": "none"}, "run_times": {"this_property": ["Our DFT code, r²SCAN single point with Bader charges (5 atoms, 1,210 k-points): 14 s on 4 vCPUs (AMD EPYC)."]}}